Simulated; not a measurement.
{"material": "amorphous Ta₂Zr₂O₉ on Si", "family": "amorphous insulators on silicon, germanium and other cubic channels", "design": {"channel": "Si", "host": "Zr", "guest": "Ta", "share": 0.5, "nitrogen": 0}, "what": "one cell of amorphous Ta₂Zr₂O₉", "formula": "Ta16Zr16O72", "method": "Quenched from the melt with the learned potential PET-MAD, which also gave the vibrations, and relaxed with its cell in r²SCAN (our DFT code). The gap with vibrations is from one snapshot, so its difference from the gap at rest is noisy. A gap is at Γ. It passes over one filled level for every 20 anions, and up to as many empty ones that are spread over fewer than ten atoms. The optical permittivity is from r²SCAN in VASP.", "check_against_measurements": {"summary": "This method failed its check, against internal photoemission from one group on 12 channels and photoemission from seven groups on silicon. Between channels, a change in the insulator's conduction edge over the channel's valence edge was 0.68 eV off (root mean square), where 0.5 was allowed and predicting no change gives 0.70. A change of insulator was 0.69 eV off for electrons, against 0.64, and 0.87 for holes, against 0.92. Without silica, both were about twice as far off as predicting no change. Against internal photoemission, the conduction edges of insulators other than silica lay 0.5 eV too low on silicon, on average, and 0.5 eV too high on germanium. Barriers for holes were 0.7 eV too high on average, and Al₂O₃'s and HfO₂'s on silicon 0.9 to 2.3 eV too high. Nine of the alloy channels weren't compared, SiGe among them. The channel's gap, which the barrier for electrons subtracts, is unchecked, as are the density, the permittivity and the bonds.", "properties": {}}, "caveats": ["By our own rule, a cell is partly crystallised if its cations' strongest Bragg peak is over half a perfect crystal's. Glassy ones have 0.15 to 0.4 of it, and some lie between.", "The hybrid's gaps of these glasses can miss those of real films by about 2 eV either way. Silica's is 9.9 eV against a measured 8.9 (Afanas'ev and Stesmans, 2000)."], "quench_ps": 13.8, "partly_crystallised": false, "density_g_cm3": 6.383, "optical_permittivity_zz": 4.323, "gap_ev": {"r2scan": 4.218, "hse06": 5.298, "dielectric_dependent_pbe0": 5.892, "dielectric_dependent_pbe0_with_vibrations": 5.636}, "cations": {"Ta": {"anions_around": 6.0, "median_bond_angstrom": 1.988}, "Zr": {"anions_around": 6.25, "median_bond_angstrom": 2.123}}, "largest_force_left_ev_angstrom": 0.044, "structure_from_learned_potential": {"lattice_angstrom": [[11.268, 0.0, 0.0], [0.0, 11.268, 0.0], [0.0, 0.0, 11.268]], "sites_fractional": [["O", 0.1481, 0.4943, 0.5641], ["O", 0.6293, 0.0937, 0.3221], ["Zr", 0.4605, 0.7574, 0.4843], ["O", 0.7343, 0.3284, 0.9167], ["Ta", 0.1279, 0.7971, 0.5543], ["O", 0.7668, 0.9733, 0.1403], ["O", 0.6427, 0.6854, 0.432], ["O", 0.0525, 0.6027, 0.1164], ["O", 0.9175, 0.7779, 0.5702], ["O", 0.9364, 0.9177, 0.7621], ["O", 0.6063, 0.3609, 0.1131], ["O", 0.7095, 0.8557, 0.594], ["Zr", 0.4671, 0.0461, 0.3765], ["O", 0.0027, 0.035, 0.9783], ["O", 0.9669, 0.0864, 0.2048], ["Zr", 0.921, 0.8995, 0.0758], ["Ta", 0.9621, 0.6439, 0.9785], ["O", 0.483, 0.7888, 0.7252], ["Zr", 0.4936, 0.5887, 0.7604], ["O", 0.0004, 0.25, 0.8974], ["Zr", 0.423, 0.77, 0.1826], ["O", 0.3338, 0.1646, 0.7222], ["Ta", 0.8307, 0.8054, 0.7231], ["Ta", 0.3668, 0.499, 0.306], ["O", 0.0284, 0.8055, 0.946], ["Zr", 0.1396, 0.6885, 0.2466], ["O", 0.1958, 0.2681, 0.3079], ["O", 0.1784, 0.3087, 0.0584], ["O", 0.7943, 0.2177, 0.3972], ["O", 0.5817, 0.6767, 0.1816], ["O", 0.145, 0.9872, 0.4452], ["O", 0.1201, 0.5619, 0.9047], ["O", 0.9245, 0.2426, 0.6136], ["Ta", 0.3028, 0.2196, 0.1869], ["O", 0.1767, 0.1053, 0.1299], ["O", 0.6755, 0.5974, 0.6822], ["Zr", 0.4898, 0.2375, 0.6359], ["Ta", 0.5862, 0.9364, 0.6894], ["O", 0.5156, 0.2304, 0.8298], ["O", 0.9636, 0.4424, 0.7388], ["O", 0.3008, 0.6196, 0.1417], ["Ta", 0.6901, 0.5994, 0.2789], ["Ta", 0.8002, 0.0775, 0.2633], ["O", 0.848, 0.7354, 0.0548], ["Ta", 0.3839, 0.122, 0.8794], ["O", 0.8686, 0.6643, 0.8111], ["O", 0.5427, 0.4779, 0.3259], ["Ta", 0.85, 0.3341, 0.4962], ["O", 0.0991, 0.6932, 0.6793], ["O", 0.6043, 0.0975, 0.6602], ["O", 0.9865, 0.3902, 0.4178], ["O", 0.3998, 0.2013, 0.0301], ["Zr", 0.5359, 0.3613, 0.9507], ["Zr", 0.2408, 0.4829, 0.0275], ["O", 0.2852, 0.7733, 0.5248], ["O", 0.4749, 0.6048, 0.5695], ["O", 0.1852, 0.5205, 0.3187], ["O", 0.0979, 0.1177, 0.7347], ["O", 0.3104, 0.5789, 0.7401], ["Zr", 0.1049, 0.9448, 0.8393], ["O", 0.3216, 0.0576, 0.2713], ["O", 0.0754, 0.7374, 0.405], ["O", 0.0321, 0.8516, 0.2012], ["Zr", 0.2118, 0.0941, 0.5868], ["Ta", 0.0408, 0.2804, 0.7378], ["O", 0.9439, 0.3091, 0.1135], ["O", 0.4759, 0.9843, 0.8349], ["O", 0.3383, 0.4085, 0.4387], ["O", 0.1819, 0.3669, 0.7647], ["O", 0.2431, 0.8203, 0.8593], ["Zr", 0.1481, 0.9818, 0.2671], ["O", 0.8681, 0.4986, 0.9663], ["Ta", 0.044, 0.1928, 0.0518], ["Ta", 0.1563, 0.3859, 0.4382], ["O", 0.4792, 0.8704, 0.3215], ["Ta", 0.1567, 0.5361, 0.7311], ["O", 0.3769, 0.4436, 0.9329], ["Ta", 0.401, 0.8239, 0.8864], ["O", 0.2492, 0.833, 0.2334], ["O", 0.823, 0.6982, 0.2971], ["O", 0.6117, 0.5058, 0.876], ["Zr", 0.8015, 0.8008, 0.4396], ["O", 0.4214, 0.8798, 0.0438], ["O", 0.3901, 0.6623, 0.3428], ["Zr", 0.6184, 0.2921, 0.302], ["O", 0.5056, 0.4124, 0.6772], ["O", 0.3801, 0.1337, 0.5117], ["O", 0.7737, 0.4947, 0.1778], ["O", 0.1473, 0.2563, 0.5528], ["O", 0.3489, 0.397, 0.1709], ["O", 0.8331, 0.961, 0.3822], ["O", 0.4981, 0.9296, 0.5365], ["Ta", 0.7885, 0.3664, 0.0711], ["O", 0.1659, 0.9281, 0.6622], ["O", 0.7456, 0.4592, 0.4082], ["Zr", 0.7832, 0.4868, 0.7896], ["O", 0.7514, 0.3948, 0.6287], ["O", 0.7014, 0.8809, 0.8076], ["O", 0.5761, 0.3011, 0.4849], ["O", 0.4547, 0.226, 0.2779], ["O", 0.4479, 0.6729, 0.9216], ["O", 0.2406, 0.0487, 0.91], ["Zr", 0.6092, 0.4859, 0.5364], ["O", 0.7543, 0.2274, 0.1806]]}, "structure_after_r2scan": {"lattice_angstrom": [[11.073, -0.164, 0.215], [-0.164, 11.151, 0.225], [0.215, 0.225, 11.614]], "sites_fractional": [["O", 0.1388, 0.4874, 0.5528], ["O", 0.619, 0.1006, 0.3136], ["Zr", 0.4572, 0.7582, 0.5056], ["O", 0.7295, 0.3313, 0.9109], ["Ta", 0.1219, 0.7978, 0.5522], ["O", 0.7912, 0.9766, 0.1417], ["O", 0.636, 0.6762, 0.4398], ["O", 0.092, 0.6046, 0.1004], ["O", 0.9259, 0.8112, 0.567], ["O", 0.9467, 0.8979, 0.7684], ["O", 0.6036, 0.3617, 0.095], ["O", 0.7013, 0.8497, 0.6034], ["Zr", 0.4498, 0.0629, 0.3539], ["O", 0.0026, 0.0308, 0.9771], ["O", 0.973, 0.062, 0.2785], ["Zr", 0.9249, 0.8857, 0.0733], ["Ta", 0.9848, 0.6409, 0.9702], ["O", 0.505, 0.7761, 0.8093], ["Zr", 0.4497, 0.5965, 0.7985], ["O", 0.9792, 0.2374, 0.8612], ["Zr", 0.4386, 0.7702, 0.2219], ["O", 0.3401, 0.1344, 0.7045], ["Ta", 0.8296, 0.7908, 0.7212], ["Ta", 0.3746, 0.4927, 0.3056], ["O", 0.0527, 0.8005, 0.9398], ["Zr", 0.1442, 0.6909, 0.2511], ["O", 0.1855, 0.2706, 0.2959], ["O", 0.1846, 0.3292, 0.044], ["O", 0.8044, 0.2256, 0.3637], ["O", 0.5981, 0.6798, 0.2032], ["O", 0.1636, 0.9753, 0.4474], ["O", 0.1181, 0.5447, 0.8916], ["O", 0.8945, 0.2339, 0.6049], ["Ta", 0.2867, 0.2343, 0.1729], ["O", 0.1533, 0.1164, 0.1253], ["O", 0.7562, 0.6246, 0.6643], ["Zr", 0.5005, 0.2353, 0.6175], ["Ta", 0.5907, 0.9372, 0.7084], ["O", 0.4954, 0.239, 0.8095], ["O", 0.9619, 0.4386, 0.7274], ["O", 0.323, 0.6279, 0.1673], ["Ta", 0.7032, 0.5871, 0.2897], ["Ta", 0.8056, 0.0746, 0.2707], ["O", 0.8676, 0.7154, 0.064], ["Ta", 0.3684, 0.1222, 0.8684], ["O", 0.8832, 0.6624, 0.828], ["O", 0.5473, 0.4639, 0.3121], ["Ta", 0.8095, 0.3231, 0.4939], ["O", 0.0828, 0.6802, 0.6689], ["O", 0.6162, 0.0949, 0.6607], ["O", 0.9655, 0.3846, 0.4278], ["O", 0.399, 0.2042, 0.0113], ["Zr", 0.5364, 0.3515, 0.9379], ["Zr", 0.2524, 0.5161, 0.0321], ["O", 0.2794, 0.7507, 0.529], ["O", 0.5084, 0.6441, 0.6302], ["O", 0.1795, 0.5188, 0.3167], ["O", 0.0802, 0.1028, 0.7088], ["O", 0.2974, 0.5696, 0.7225], ["Zr", 0.0971, 0.9625, 0.833], ["O", 0.3135, 0.0633, 0.2436], ["O", 0.0758, 0.7434, 0.4036], ["O", 0.0456, 0.8499, 0.1887], ["Zr", 0.217, 0.0845, 0.5795], ["Ta", 0.0268, 0.2655, 0.7062], ["O", 0.9429, 0.281, 0.0785], ["O", 0.4895, 0.9933, 0.8518], ["O", 0.3271, 0.3958, 0.4292], ["O", 0.1723, 0.3512, 0.7359], ["O", 0.2747, 0.9432, 0.9011], ["Zr", 0.141, 0.9846, 0.2706], ["O", 0.8733, 0.4927, 0.9729], ["Ta", 0.0682, 0.2027, 0.0001], ["Ta", 0.1359, 0.3848, 0.4303], ["O", 0.4772, 0.8796, 0.3555], ["Ta", 0.1383, 0.5211, 0.7173], ["O", 0.3909, 0.4608, 0.9264], ["Ta", 0.4035, 0.8385, 0.9267], ["O", 0.2596, 0.8323, 0.2489], ["O", 0.8329, 0.6941, 0.3096], ["O", 0.6049, 0.5057, 0.8342], ["Zr", 0.7954, 0.7912, 0.4516], ["O", 0.4654, 0.8605, 0.0685], ["O", 0.4048, 0.6469, 0.3675], ["Zr", 0.6222, 0.2896, 0.2781], ["O", 0.4924, 0.4092, 0.6337], ["O", 0.3897, 0.1367, 0.4964], ["O", 0.7699, 0.4599, 0.1993], ["O", 0.1359, 0.2424, 0.5385], ["O", 0.3443, 0.4097, 0.1605], ["O", 0.7751, 0.9462, 0.3822], ["O", 0.4665, 0.9022, 0.6061], ["Ta", 0.7895, 0.358, 0.0624], ["O", 0.1777, 0.9161, 0.6661], ["O", 0.7488, 0.4819, 0.4322], ["Zr", 0.798, 0.489, 0.7926], ["O", 0.7398, 0.3945, 0.6456], ["O", 0.7167, 0.875, 0.8108], ["O", 0.6222, 0.2825, 0.4775], ["O", 0.4462, 0.2362, 0.2603], ["O", 0.3332, 0.6815, 0.9371], ["O", 0.1985, 0.1463, 0.8914], ["Zr", 0.6303, 0.5207, 0.5731], ["O", 0.7454, 0.2123, 0.1617]]}, "run_times": ["r²SCAN and HSE06 on the channel's crystal in our DFT code (8 atoms): 26 s on 16 vCPUs (Intel Xeon).", "melt, quench and vibrations of the glass with PET-MAD, 6 runs (104 atoms): 978 to 2,252 s each on 4 vCPUs (AMD EPYC, Intel Xeon).", "r²SCAN relaxation of the glass in our DFT code, 6 runs (104 atoms): 138 to 628 s each on 16 vCPUs (AMD EPYC, Intel Xeon).", "levels of the glass in our DFT code, once with HSE06 and twice with dielectric-dependent PBE0, 6 runs (104 atoms): 210 to 450 s each on 16 vCPUs (AMD EPYC).", "melt and quench of the insulator on the channel with PET-MAD, 10 runs (208 atoms): 458 to 1,160 s each on 16 vCPUs (AMD EPYC, Intel Xeon).", "r²SCAN relaxation of the stack in our DFT code, 10 runs (208 atoms): 94 to 381 s each on 16 vCPUs (AMD EPYC, Intel Xeon)."]}